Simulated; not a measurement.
{"formula": "MoAl12", "space_group": "Im-3", "property": "core-level shift in X-ray photoemission", "of": {"line": "Mo 3d", "reference": "molybdenum, in space group 229"}, "method": {"name": "r²SCAN without spin–orbit coupling, with a core electron lifted to the Fermi level on one atom in a supercell of 52 atoms, and the valence electrons relaxed (ΔSCF). Our own script subtracts the reference crystal's result", "program": "VASP 6.6.1", "known_error": "In our tests on 43 lines of metals it missed the measured shifts by 0.3 eV on average, and Pd's and Pt's in intermetallics were about 0.6 too high."}, "notes": ["A positive shift is a higher binding energy than the reference's. The initial-state part is from the level's depth in the ground state, and the screening part is positive where the hole is screened less well than in the reference. Satellites, vibrations and surfaces are left out.", "The level's depth is from the crystal's own cell, and the screening part from two runs of the supercell with the same settings, with the hole and without. There the hole's atom is a species of its own, and the others may have softer PAW files.", "The reference was calculated at its measured structure."], "values": {"binding_energy_from_the_fermi_level_eV": 226.64, "binding_energy_shift_eV": -1.26, "initial_state_part_eV": -1.22, "screening_part_eV": -0.04, "counted_from": "the Fermi level", "reference_counted_from": "the Fermi level"}, "structure": {"cell": {"a": 7.536}, "sites": [["Mo", "2a", 0, 0, 0], ["Al", "24g", 0, 0.1868, 0.3073]], "relaxed_in": "r²SCAN", "starting_structure": "a calculated one from the Materials Project"}, "ground_state": {"method": "r²SCAN", "program": "our DFT code", "energy_above_hull_meV_per_atom": 15, "magnetic_order": "none"}, "run_times": {"this_property": ["VASP, r²SCAN ground state with its core levels, 2 runs: 26 s (1 atom, 24×24×24 k-mesh) and 85 s (13 atoms, 8×8×8 k-mesh) on 16 vCPUs (AMD EPYC).", "VASP, r²SCAN ΔSCF core-level binding energy from a ground state and a core-hole run, 2 runs: 3.6 min (52 atoms, 3×3×3 k-mesh) and 4.3 min (27 atoms, 4×4×4 k-mesh) on 16 vCPUs (AMD EPYC).", "Together these used 2.6 vCPU-hours.", "Its runs, timed or not, include those on its reference."]}}